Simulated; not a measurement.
{"formula": "Ti4Fe5Al", "space_group": "P4/mmm", "property": "Mössbauer parameters", "of": {"nucleus": "57Fe"}, "method": {"name": "r²SCAN", "program": "dft", "known_error": "In our tests its isomer shifts missed 37 measured ones by 0.07 mm/s on average, and its splittings were typically a quarter off, but far more in FeSi, FeP and FeSe and where d orbitals are nearly degenerate."}, "notes": ["The parameters are for atoms at rest. Velocities are for the γ ray of 14.41 keV. The splitting has the sign of eQVzz, for the excited level's tabulated quadrupole moment Q of +160 mb (Stone, IAEA, INDC(NDS)-0833, 2021). A site's number counts its element's sites in the structure's order.", "The isomer shift is against α-iron, at room temperature, from the density at the nucleus by a straight line that is fitted to the measured shifts of 37 sites.", "The remaining notes are on the crystal's structure and ground state.", "r²SCAN puts the magnetic metals Cr, Fe and Co too low in energy beside many of their compounds, so one that has been made can seem unstable, most of all where that element is among its competing phases."], "caution": "Some of these results are doubtful; see the notes after them.", "structure": {"cell": {"a": 2.924, "c": 14.538}, "sites": [["Ti", "2g", 0, 0, 0.102], ["Ti", "2g", 0, 0, 0.306], ["Fe", "1c", 0.5, 0.5, 0], ["Fe", "2h", 0.5, 0.5, 0.2003], ["Fe", "2h", 0.5, 0.5, 0.4005], ["Al", "1b", 0, 0, 0.5]], "relaxed_in": "r²SCAN", "starting_structure": "a calculated one from the Alexandria database"}, "values": {"sites": {"Fe1": {"isomer_shift_mm_per_s": -0.28, "quadrupole_splitting_mm_per_s": -0.05, "Vzz_1e21_V_per_m2": -0.31, "asymmetry": 0, "Vzz_axis": "along c"}, "Fe2": {"isomer_shift_mm_per_s": -0.28, "quadrupole_splitting_mm_per_s": 0.01, "Vzz_1e21_V_per_m2": 0.078, "asymmetry": 0, "Vzz_axis": "along c"}, "Fe3": {"isomer_shift_mm_per_s": -0.04, "quadrupole_splitting_mm_per_s": -0.48, "Vzz_1e21_V_per_m2": -2.9, "asymmetry": 0, "Vzz_axis": "along c"}}, "mean_isomer_shift_mm_per_s": -0.18}, "ground_state": {"method": "r²SCAN", "program": "dft", "energy_above_hull_meV_per_atom": 50, "magnetic_order": "none"}, "notes_on_the_results": {"notes": ["At Fe1, a coarser mesh of k-points changes the quadrupole splitting by 0.01 mm/s.", "By Löwdin's projections, Fe1's d orbitals hold 7.01 electrons, and dxy + dx²−y² − (dxz + dyz)/2 − dz² is +0.01, with z along the axis of Vzz; Fe2's d orbitals hold 7.00 electrons, and dxy + dx²−y² − (dxz + dyz)/2 − dz² is +0.02, with z along the axis of Vzz; Fe3's d orbitals hold 7.08 electrons, and dxy + dx²−y² − (dxz + dyz)/2 − dz² is −0.08, with z along the axis of Vzz. These counts move charge from anions to cations, so they compare only between sites with like neighbours, and to about 0.03 electron. A positive imbalance makes Vzz more positive, but uneven p orbitals, which aren't counted, often outweigh it."]}, "run_times": {"this_property": ["r²SCAN single point with electric field gradients (10 atoms, 3,136 k-points): 25 s on 16 vCPUs (AMD EPYC).", "r²SCAN single point with electric field gradients (10 atoms, 1,452 k-points): 41 s on 4 vCPUs (AMD EPYC).", "r²SCAN single point (10 atoms, 864 k-points): 39 s on 4 vCPUs (AMD EPYC).", "Together these used 12 vCPU-minutes."]}}